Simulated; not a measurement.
{"formula": "Cs2SrBrCl3", "space_group": "Immm", "property": "Bader charges", "method": {"name": "r²SCAN+rVV10, with Bader's analysis of the density", "program": "our DFT code", "known_error": "In our tests on over 100 crystals, our DFT code's and VASP's mean charges of an element differed by 0.01 e in the median, and by about 0.3 e at most, in perchlorates, where our DFT code's match a calculation with all the electrons."}, "notes": ["A Bader charge is not an oxidation state: in a salt it's usually smaller, and in an alloy it also counts how the atoms share the space.", "Our own script averages the atoms' charges, and gives any maximum of the density on a bond between two like atoms of a non-metal or metalloid to those atoms.", "The remaining notes are on the crystal's structure and ground state.", "The gap of a halide in r²SCAN+rVV10 is typically 25 to 35% too narrow, by our tests."], "structure": {"cell": {"a": 5.597, "b": 5.846, "c": 17.322}, "sites": [["Cs", "4i", 0, 0, 0.3571], ["Sr", "2a", 0, 0, 0], ["Br", "2d", 0.5, 0, 0.5], ["Cl", "2b", 0, 0.5, 0.5], ["Cl", "4i", 0, 0, 0.1641]], "relaxed_in": "r²SCAN+rVV10", "starting_structure": "a calculated one from the Alexandria database"}, "values": {"mean_charges_e": {"Cs": 0.88, "Sr": 1.59, "Br": -0.8, "Cl": -0.85}, "mean_basin_volumes_Å3": {"Cs": 41.8, "Sr": 17.8, "Br": 40.5, "Cl": 39.9}}, "ground_state": {"method": "r²SCAN+rVV10", "program": "our DFT code", "energy_above_hull_meV_per_atom": 75, "magnetic_order": "none"}, "notes_on_the_results": {"notes": ["The basins leave out 8% of the cell, where the density is under 0.001 electrons per bohr³."]}, "run_times": {"this_property": ["Our DFT code, r²SCAN+rVV10 single point with Bader charges (7 atoms, 147 k-points): 15 s on 4 vCPUs (Intel Xeon)."]}}